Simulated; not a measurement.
{"formula": "CsTlSnS3", "space_group": "P-1", "property": "electric field gradients and quadrupole couplings", "method": {"name": "r²SCAN+rVV10", "program": "dft", "known_error": "In our tests on 74 crystals, 83 quadrupole couplings of various elements lay typically 10% from the measured ones, and within 25% four times in five, though small ones can be far off."}, "notes": ["The gradients are for atoms at rest. Vzz is the tensor's principal value of largest size. A coupling is the size of eQVzz/h, for the isotope's tabulated quadrupole moment Q (Stone, IAEA, INDC(NDS)-0833, 2021). A site's number counts its element's sites in the structure's order.", "Spin–orbit coupling is left out, which can move the gradients at and beside Tl and Sn. In our tests it moved some heavy elements' by next to nothing, and Bi's in Bi₂Se₃ by over half.", "We haven't compared a gradient at Tl with measurement, so the known error doesn't cover it.", "The remaining notes are on the crystal's structure and ground state.", "The gap in r²SCAN+rVV10 is typically 20 to 30% too narrow, by our tests."], "structure": {"cell": {"a": 7.035, "b": 7.435, "c": 8.817, "alpha": 75.19, "beta": 67.4, "gamma": 65.79}, "sites": [["Cs", "2i", 0.2159, 0.4302, 0.1722], ["Tl", "2i", 0.4173, 0.8024, 0.3853], ["Sn", "2i", 0.128, 0.9511, 0.8018], ["S", "2i", 0.164, 0.1911, 0.5716], ["S", "2i", 0.2547, 0.9821, 0.0163], ["S", "2i", 0.3001, 0.6206, 0.7388]], "relaxed_in": "r²SCAN+rVV10", "starting_structure": "a guess, made by putting other elements into another crystal's structure, and relaxing or resizing it with learned potentials"}, "values": {"sites": {"Cs": {"Vzz_1e21_V_per_m2": 4.81, "asymmetry": 0.27, "isotope": "133Cs", "quadrupole_coupling_size_MHz": 0.399, "highest_NQR_line_MHz": 0.085}, "Tl": {"Vzz_1e21_V_per_m2": -8.8, "asymmetry": 0.23}, "Sn": {"Vzz_1e21_V_per_m2": 12.6, "asymmetry": 0.77}, "S1": {"Vzz_1e21_V_per_m2": 14.1, "asymmetry": 0.18, "Vzz_axis": "towards a neighbouring Sn", "isotope": "33S", "quadrupole_coupling_size_MHz": 23.6, "highest_NQR_line_MHz": 11.9}, "S2": {"Vzz_1e21_V_per_m2": -12.6, "asymmetry": 0.57, "Vzz_axis": "at 90° to its shortest bond (to Sn)", "isotope": "33S", "quadrupole_coupling_size_MHz": 21.1, "highest_NQR_line_MHz": 11.1}, "S3": {"Vzz_1e21_V_per_m2": 15.1, "asymmetry": 0.24, "Vzz_axis": "towards a neighbouring Sn", "isotope": "33S", "quadrupole_coupling_size_MHz": 25.3, "highest_NQR_line_MHz": 12.8}}}, "ground_state": {"method": "r²SCAN+rVV10", "program": "dft", "energy_above_hull_meV_per_atom": 9, "magnetic_order": "none"}, "notes_on_the_results": {"notes": ["By Löwdin's projections, S1's p orbital along the axis of Vzz holds 1.31 electrons, and the two across it 1.67 each on average; S2's p orbital along the axis of Vzz holds 1.77 electrons, and the two across it 1.43 each on average; S3's p orbital along the axis of Vzz holds 1.30 electrons, and the two across it 1.68 each on average. These counts move charge from anions to cations, so they compare only between sites with like neighbours, and to about 0.03 electron. In our tests such counts followed large changes of a gradient, but not always those of about 10%."]}, "run_times": {"this_property": ["r²SCAN+rVV10 single point with electric field gradients (12 atoms, 120 k-points): 7 s on 16 vCPUs (AMD EPYC).", "r²SCAN+rVV10 single point (12 atoms, 120 k-points): 19 s on 16 vCPUs (Intel Xeon).", "Together these used 6.9 vCPU-minutes."]}}